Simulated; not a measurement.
{"formula": "LuFe2O4", "space_group": "R-3m", "property": "sound speeds, the Debye temperature, and rough estimates of the thermal conductivity", "method": {"name": "Christoffel's equation for sound, starting from the crystal as relaxed in r²SCAN", "program": "dft", "run_in": "r²SCAN", "by_quantity": ["Debye temperature, longitudinal speed of sound, transverse speed of sound: r²SCAN, from the elastic constants"], "in_general": "The elastic constants, from strained cells in the ground state's own method, give the speeds and the Debye temperature. Cahill's model gives the conductivity of a glass, and Slack's formula a rough one for the crystal, with no scattering calculated and the anharmonicity guessed from Poisson's ratio. In our test on 51 measured crystals, with r²SCAN's elastic constants, Slack's was typically off by a factor of 2.6, either way. The ground state's own program gives the stresses. Our own scripts fit the elastic constants to them, and apply the published formulas."}, "values": {"longitudinal_sound_speed_of_a_polycrystal_in_km/s": 6.01, "shear_sound_speed_of_a_polycrystal_in_km/s": 2.98, "Debye_mean_of_the_sound_speeds_in_km/s": 3.34, "highest_sound_speed_in_any_direction_in_km/s": 6.13, "lowest_sound_speed_in_any_direction_in_km/s": 2.87, "acoustic_impedance_of_a_polycrystal_in_MRayl": 41.5, "Debye_temperature_from_the_elastic_constants_in_K": 434, "least_lattice_thermal_conductivity_at_300_K_by_Cahill's_model_in_W/(m_K)": 1.08, "lattice_thermal_conductivity_at_300_K_by_Slack's_formula_in_W/(m_K)": 6.2}, "structure": {"cell": {"a": 3.419, "c": 24.977}, "sites": [["Lu", "3a", 0, 0, 0], ["Fe", "6c", 0, 0, 0.2128], ["O", "6c", 0, 0, 0.1273], ["O", "6c", 0, 0, 0.2916]], "relaxed_in": "r²SCAN", "starting_structure": "a calculated one from the Materials Project"}, "notes_on_the_results": {"notes": ["Sound, from the elastic constants by the DFT code's r²SCAN: in a polycrystal 6.01 km/s lengthwise and 2.98 in shear, from a bulk modulus of 168 GPa, a shear modulus of 61.2 GPa and a density of 6.91 g/cm³. Its acoustic impedance is 41.5 MRayl.", "The three waves' speeds in km/s are 6.08, 3.13 and 2.87 along a; 5.75, 3.09 and 3.09 along c. Over all directions they range from 2.87 to 6.13.", "Debye temperature: 434 K, from a mean speed of 3.34 km/s, which is over the single crystal's directions and weights the slowest waves most.", "Cahill's model gives 1.08 W/(m K) at 300 K for the conductivity that its lattice would have as a glass, which is roughly the least that it could have.", "Slack's formula gives 6.2 W/(m K) at 300 K, for 7 atoms in the primitive cell and a Grüneisen parameter of 2.03, which is only guessed from Poisson's ratio, 0.34. No scattering of phonons was calculated."]}, "run_times": {"this_calculation": ["r²SCAN relaxation in a fixed cell for the elastic constants, 9 runs (28 atoms, 392 k-points, spin-polarised): from 3.1 min (3 steps) to 49 min (7 steps) on 16 vCPUs, summing to 1.9 h."]}}